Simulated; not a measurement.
{"formula": "TlCrMo2O8", "space_group": "Pnma", "property": "infrared spectrum", "method": {"name": "r²SCAN+U (U = 1 eV on Cr and 2.7 eV on Mo), from the harmonic vibrations at Γ and the Born charges, with those charges from Berry phases, and with the electronic permittivity in HSE06", "program": "dft", "known_error": "In our tests of r²SCAN on 200 measured infrared and Raman lines of 41 crystals, half of the frequencies were within 1.6% and nine in ten within 7%, soft ones worst, but no intensity was compared with a measurement; none of those tests was on a magnet."}, "notes": ["In our tests HSE06's electronic permittivity was 5% below the measured one in MnO, and 7 to 25% below PBEsol+U's in four oxides.", "By symmetry, the optical modes are 22Ag + 14B1g + 22B2g + 14B3g, seen in Raman spectra alone; 21B1u + 13B2u + 21B3u, seen in infrared spectra alone; and 14Au, seen in neither.", "Only a few kinds of bond are examined in naming a mode's motion, so it may also stretch others.", "The magnetic order has less symmetry than the atoms, and the modes are averaged over its domains, so any splitting that it causes is left out.", "The lines are at their harmonic, transverse frequencies. Stability away from Γ wasn't calculated. Intensities are areas, averaged over directions and for a mole of the formula as it's written. A relative one has the largest as 100, and is null where symmetry forbids the line. Brackets give the direction of the field that is absorbed. Only the main shares of the kinetic energy are given.", "The values leave out spin–orbit coupling.", "The remaining notes are on the crystal's structure and ground state.", "In our tests on oxides, the gap in r²SCAN with a U missed measured ones by 0.5 eV on average, and was about as often too wide as too narrow.", "r²SCAN+U can choose the wrong magnetic order, or give one to a crystal that really has none."], "structure": {"cell": {"a": 14.824, "b": 5.65, "c": 8.895}, "sites": [["Tl", "4c", 0.1163, 0.25, 0.0686], ["Cr", "4c", 0.3757, 0.25, 0.1776], ["Mo", "4c", 0.2199, 0.25, 0.4909], ["Mo", "4c", 0.4738, 0.25, 0.7967], ["O", "4c", 0.1293, 0.25, 0.3702], ["O", "4c", 0.3184, 0.25, 0.3771], ["O", "4c", 0.3818, 0.25, 0.6763], ["O", "4c", 0.4378, 0.25, 0.9854], ["O", "8d", 0.0407, 0.5032, 0.7483], ["O", "8d", 0.2115, 0.5123, 0.6034]], "relaxed_in": "r²SCAN+U (U = 1 eV on Cr and 2.7 eV on Mo)", "starting_structure": "a calculated one from the Materials Project"}, "values": {"infrared_active_lines": 55, "strongest_line_cm-1": 770, "its_intensity_km_per_mol": 3055, "total_intensity_km_per_mol": 10856, "highest_polar_longitudinal_frequency_cm-1": 1007, "lines": [{"frequency_cm-1": 24, "symmetry": "B3g", "relative_intensity": null, "raman_active": true, "kinetic_energy": "Tl 54%, O 33%"}, {"frequency_cm-1": 25, "symmetry": "B1g", "relative_intensity": null, "raman_active": true, "kinetic_energy": "Tl 50%, O 31%, Mo 16%"}, {"frequency_cm-1": 31, "symmetry": "Au", "relative_intensity": null, "raman_active": false, "kinetic_energy": "Tl 86%"}, {"frequency_cm-1": 34, "symmetry": "Ag", "relative_intensity": null, "raman_active": true, "kinetic_energy": "Tl 86%"}, {"frequency_cm-1": 40, "symmetry": "B3u (∥ a)", "relative_intensity": 0, "raman_active": false, "kinetic_energy": "Tl 83%"}, {"frequency_cm-1": 41, "symmetry": "B1u (∥ c)", "relative_intensity": 0, "raman_active": false, "kinetic_energy": "Tl 99%"}, {"frequency_cm-1": 42, "symmetry": "B2g", "relative_intensity": null, "raman_active": true, "kinetic_energy": "Tl 96%"}, {"frequency_cm-1": 44, "symmetry": "Ag", "relative_intensity": null, "raman_active": true, "kinetic_energy": "Tl 74%"}, {"frequency_cm-1": 44, "symmetry": "B1g", "relative_intensity": null, "raman_active": true, "kinetic_energy": "Tl 47%, O 37%"}, {"frequency_cm-1": 44, "symmetry": "B2g", "relative_intensity": null, "raman_active": true, "kinetic_energy": "Tl 89%"}, {"frequency_cm-1": 45, "symmetry": "B2u (∥ b)", "relative_intensity": 1, "raman_active": false, "kinetic_energy": "Tl 63%, Mo 17%"}, {"frequency_cm-1": 47, "symmetry": "B3u (∥ a)", "relative_intensity": 0, "raman_active": false, "kinetic_energy": "Tl 64%, Mo 18%"}, {"frequency_cm-1": 50, "symmetry": "B3g", "relative_intensity": null, "raman_active": true, "kinetic_energy": "Tl 44%, O 40%"}, {"frequency_cm-1": 52, "symmetry": "B3g", "relative_intensity": null, "raman_active": true, "kinetic_energy": "Mo 48%, O 43%", "motion": "shifts MoO₄ groups"}, {"frequency_cm-1": 57, "symmetry": "B2u (∥ b)", "relative_intensity": 0, "raman_active": false, "kinetic_energy": "O 72%, Mo 27%"}, {"frequency_cm-1": 59, "symmetry": "Au", "relative_intensity": null, "raman_active": false, "kinetic_energy": "O 59%, Mo 26%"}, {"frequency_cm-1": 63, "symmetry": "Ag", "relative_intensity": null, "raman_active": true, "kinetic_energy": "O 43%, Tl 22%, Mo 22%"}, {"frequency_cm-1": 64, "symmetry": "B1u (∥ c)", "relative_intensity": 1, "raman_active": false, "kinetic_energy": "Tl 64%, Mo 17%"}, {"frequency_cm-1": 67, "symmetry": "Au", "relative_intensity": null, "raman_active": false, "kinetic_energy": "Mo 48%, O 40%", "motion": "shifts MoO₄ groups"}, {"frequency_cm-1": 73, "symmetry": "Ag", "relative_intensity": null, "raman_active": true, "kinetic_energy": "O 46%, Mo 33%, Tl 16%"}, {"frequency_cm-1": 77, "symmetry": "B1u (∥ c)", "relative_intensity": 0, "raman_active": false, "kinetic_energy": "Mo 59%, O 35%", "motion": "shifts MoO₄ groups"}, {"frequency_cm-1": 79, "symmetry": "B2g", "relative_intensity": null, "raman_active": true, "kinetic_energy": "O 44%, Mo 39%", "motion": "shifts MoO₄ groups"}, {"frequency_cm-1": 89, "symmetry": "B1g", "relative_intensity": null, "raman_active": true, "kinetic_energy": "Mo 52%, O 36%", "motion": "shifts MoO₄ groups"}, {"frequency_cm-1": 91, "symmetry": "B3u (∥ a)", "relative_intensity": 0, "raman_active": false, "kinetic_energy": "Mo 42%, O 36%", "motion": "shifts MoO₄ groups"}, {"frequency_cm-1": 97, "symmetry": "B2g", "relative_intensity": null, "raman_active": true, "kinetic_energy": "Mo 46%, O 43%", "motion": "shifts MoO₄ groups"}, {"frequency_cm-1": 111, "symmetry": "B3u (∥ a)", "relative_intensity": 0, "raman_active": false, "kinetic_energy": "Mo 59%, O 39%", "motion": "shifts MoO₄ groups"}, {"frequency_cm-1": 115, "symmetry": "B1g", "relative_intensity": null, "raman_active": true, "kinetic_energy": "O 92%", "motion": "turns MoO₄ groups"}, {"frequency_cm-1": 115, "symmetry": "B2u (∥ b)", "relative_intensity": 0, "raman_active": false, "kinetic_energy": "O 85%", "motion": "turns MoO₄ groups"}, {"frequency_cm-1": 116, "symmetry": "Ag", "relative_intensity": null, "raman_active": true, "kinetic_energy": "Mo 54%, O 40%", "motion": "shifts MoO₄ groups"}, {"frequency_cm-1": 117, "symmetry": "B3g", "relative_intensity": null, "raman_active": true, "kinetic_energy": "O 83%", "motion": "turns MoO₄ groups"}, {"frequency_cm-1": 118, "symmetry": "B1u (∥ c)", "relative_intensity": 0, "raman_active": false, "kinetic_energy": "Mo 54%, O 38%", "motion": "shifts MoO₄ groups"}, {"frequency_cm-1": 121, "symmetry": "B2g", "relative_intensity": null, "raman_active": true, "kinetic_energy": "O 59%, Mo 37%"}, {"frequency_cm-1": 129, "symmetry": "B3u (∥ a)", "relative_intensity": 0, "raman_active": false, "kinetic_energy": "O 58%, Mo 40%", "motion": "shifts MoO₄ groups"}, {"frequency_cm-1": 132, "symmetry": "Ag", "relative_intensity": null, "raman_active": true, "kinetic_energy": "Mo 54%, O 46%", "motion": "shifts MoO₄ groups"}, {"frequency_cm-1": 136, "symmetry": "Au", "relative_intensity": null, "raman_active": false, "kinetic_energy": "O 88%", "motion": "turns MoO₄ groups"}, {"frequency_cm-1": 137, "symmetry": "B2g", "relative_intensity": null, "raman_active": true, "kinetic_energy": "O 50%, Mo 46%", "motion": "shifts MoO₄ groups"}, {"frequency_cm-1": 137, "symmetry": "B1g", "relative_intensity": null, "raman_active": true, "kinetic_energy": "O 86%", "motion": "turns MoO₄ groups"}, {"frequency_cm-1": 140, "symmetry": "B1u (∥ c)", "relative_intensity": 0, "raman_active": false, "kinetic_energy": "O 62%, Mo 38%", "motion": "shifts MoO₄ groups"}, {"frequency_cm-1": 150, "symmetry": "B3g", "relative_intensity": null, "raman_active": true, "kinetic_energy": "O 80%, Mo 20%", "motion": "turns MoO₄ groups"}, {"frequency_cm-1": 159, "symmetry": "B2g", "relative_intensity": null, "raman_active": true, "kinetic_energy": "Mo 53%, O 39%", "motion": "shifts MoO₄ groups"}, {"frequency_cm-1": 162, "symmetry": "Au", "relative_intensity": null, "raman_active": false, "kinetic_energy": "O 86%", "motion": "turns MoO₄ groups"}, {"frequency_cm-1": 169, "symmetry": "B2u (∥ b)", "relative_intensity": 0, "raman_active": false, "kinetic_energy": "O 98%", "motion": "turns MoO₄ groups"}, {"frequency_cm-1": 174, "symmetry": "B3g", "relative_intensity": null, "raman_active": true, "kinetic_energy": "O 96%", "motion": "turns MoO₄ groups"}, {"frequency_cm-1": 175, "symmetry": "B1u (∥ c)", "relative_intensity": 0, "raman_active": false, "kinetic_energy": "O 85%", "motion": "turns MoO₄ groups"}, {"frequency_cm-1": 175, "symmetry": "Ag", "relative_intensity": null, "raman_active": true, "kinetic_energy": "Mo 55%, O 41%", "motion": "shifts MoO₄ groups"}, {"frequency_cm-1": 180, "symmetry": "B3u (∥ a)", "relative_intensity": 0, "raman_active": false, "kinetic_energy": "O 79%", "motion": "turns MoO₄ groups"}, {"frequency_cm-1": 194, "symmetry": "B1g", "relative_intensity": null, "raman_active": true, "kinetic_energy": "O 99%", "motion": "turns MoO₄ groups"}, {"frequency_cm-1": 194, "symmetry": "B2u (∥ b)", "relative_intensity": 1, "raman_active": false, "kinetic_energy": "O 87%"}, {"frequency_cm-1": 198, "symmetry": "B3g", "relative_intensity": null, "raman_active": true, "kinetic_energy": "O 90%", "motion": "turns MoO₄ groups"}, {"frequency_cm-1": 207, "symmetry": "Au", "relative_intensity": null, "raman_active": false, "kinetic_energy": "O 98%", "motion": "turns MoO₄ groups"}, {"frequency_cm-1": 211, "symmetry": "Ag", "relative_intensity": null, "raman_active": true, "kinetic_energy": "O 79%", "motion": "turns MoO₄ groups"}, {"frequency_cm-1": 213, "symmetry": "B1u (∥ c)", "relative_intensity": 0, "raman_active": false, "kinetic_energy": "O 51%, Mo 34%, Cr 15%"}, {"frequency_cm-1": 214, "symmetry": "B1g", "relative_intensity": null, "raman_active": true, "kinetic_energy": "O 87%"}, {"frequency_cm-1": 224, "symmetry": "B3u (∥ a)", "relative_intensity": 0, "raman_active": false, "kinetic_energy": "O 51%, Mo 27%, Cr 22%"}, {"frequency_cm-1": 232, "symmetry": "B2u (∥ b)", "relative_intensity": 0, "raman_active": false, "kinetic_energy": "O 92%", "motion": "turns MoO₄ groups"}, {"frequency_cm-1": 236, "symmetry": "Au", "relative_intensity": null, "raman_active": false, "kinetic_energy": "O 96%", "motion": "turns MoO₄ groups"}, {"frequency_cm-1": 239, "symmetry": "B2g", "relative_intensity": null, "raman_active": true, "kinetic_energy": "O 60%, Mo 29%"}, {"frequency_cm-1": 247, "symmetry": "B1u (∥ c)", "relative_intensity": 0, "raman_active": false, "kinetic_energy": "O 65%, Mo 19%, Cr 16%", "motion": "bends MoO₄ groups"}, {"frequency_cm-1": 256, "symmetry": "B2u (∥ b)", "relative_intensity": 1, "raman_active": false, "kinetic_energy": "O 75%", "motion": "bends MoO₄ groups"}, {"frequency_cm-1": 258, "symmetry": "Au", "relative_intensity": null, "raman_active": false, "kinetic_energy": "O 72%", "motion": "bends MoO₄ groups"}, {"frequency_cm-1": 259, "symmetry": "B2g", "relative_intensity": null, "raman_active": true, "kinetic_energy": "O 47%, Cr 45%"}, {"frequency_cm-1": 279, "symmetry": "B3u (∥ a)", "relative_intensity": 0, "raman_active": false, "kinetic_energy": "O 77%, Mo 17%", "motion": "bends MoO₄ groups"}, {"frequency_cm-1": 283, "symmetry": "Ag", "relative_intensity": null, "raman_active": true, "kinetic_energy": "O 52%, Cr 32%, Mo 16%"}, {"frequency_cm-1": 284, "symmetry": "Au", "relative_intensity": null, "raman_active": false, "kinetic_energy": "O 67%, Cr 22%", "motion": "bends MoO₄ groups"}, {"frequency_cm-1": 290, "symmetry": "B3g", "relative_intensity": null, "raman_active": true, "kinetic_energy": "O 71%", "motion": "bends MoO₄ groups"}, {"frequency_cm-1": 292, "symmetry": "B1g", "relative_intensity": null, "raman_active": true, "kinetic_energy": "O 59%, Cr 31%"}, {"frequency_cm-1": 292, "symmetry": "B3u (∥ a)", "relative_intensity": 0, "raman_active": false, "kinetic_energy": "O 52%, Mo 24%, Cr 24%", "motion": "bends MoO₄ groups"}, {"frequency_cm-1": 300, "symmetry": "B2g", "relative_intensity": null, "raman_active": true, "kinetic_energy": "O 78%", "motion": "bends MoO₄ groups"}, {"frequency_cm-1": 301, "symmetry": "B1g", "relative_intensity": null, "raman_active": true, "kinetic_energy": "O 80%", "motion": "bends MoO₄ groups"}, {"frequency_cm-1": 307, "symmetry": "Ag", "relative_intensity": null, "raman_active": true, "kinetic_energy": "O 63%, Mo 23%", "motion": "bends MoO₄ groups"}, {"frequency_cm-1": 311, "symmetry": "B1u (∥ c)", "relative_intensity": 0, "raman_active": false, "kinetic_energy": "O 89%", "motion": "bends MoO₄ groups"}, {"frequency_cm-1": 313, "symmetry": "Ag", "relative_intensity": null, "raman_active": true, "kinetic_energy": "O 71%, Cr 20%", "motion": "bends MoO₄ groups"}, {"frequency_cm-1": 320, "symmetry": "B2g", "relative_intensity": null, "raman_active": true, "kinetic_energy": "O 73%", "motion": "bends MoO₄ groups"}, {"frequency_cm-1": 323, "symmetry": "B2u (∥ b)", "relative_intensity": 14, "raman_active": false, "kinetic_energy": "O 71%, Cr 23%", "motion": "bends MoO₄ groups"}, {"frequency_cm-1": 326, "symmetry": "B3u (∥ a)", "relative_intensity": 0, "raman_active": false, "kinetic_energy": "O 73%, Cr 21%", "motion": "bends MoO₄ groups"}, {"frequency_cm-1": 328, "symmetry": "B3g", "relative_intensity": null, "raman_active": true, "kinetic_energy": "O 70%, Cr 23%", "motion": "bends MoO₄ groups"}, {"frequency_cm-1": 336, "symmetry": "B1u (∥ c)", "relative_intensity": 0, "raman_active": false, "kinetic_energy": "O 61%, Mo 22%, Cr 17%", "motion": "bends MoO₄ groups"}, {"frequency_cm-1": 338, "symmetry": "B2u (∥ b)", "relative_intensity": 2, "raman_active": false, "kinetic_energy": "O 69%, Mo 21%", "motion": "bends MoO₄ groups"}, {"frequency_cm-1": 342, "symmetry": "B3u (∥ a)", "relative_intensity": 3, "raman_active": false, "kinetic_energy": "O 85%", "motion": "bends MoO₄ groups"}, {"frequency_cm-1": 343, "symmetry": "Au", "relative_intensity": null, "raman_active": false, "kinetic_energy": "O 81%", "motion": "bends MoO₄ groups"}, {"frequency_cm-1": 345, "symmetry": "B1u (∥ c)", "relative_intensity": 1, "raman_active": false, "kinetic_energy": "O 81%, Cr 15%", "motion": "bends MoO₄ groups"}, {"frequency_cm-1": 347, "symmetry": "Ag", "relative_intensity": null, "raman_active": true, "kinetic_energy": "O 85%", "motion": "bends MoO₄ groups"}, {"frequency_cm-1": 347, "symmetry": "B2g", "relative_intensity": null, "raman_active": true, "kinetic_energy": "O 97%", "motion": "bends MoO₄ groups"}, {"frequency_cm-1": 348, "symmetry": "B1g", "relative_intensity": null, "raman_active": true, "kinetic_energy": "O 85%", "motion": "bends MoO₄ groups"}, {"frequency_cm-1": 349, "symmetry": "B2u (∥ b)", "relative_intensity": 1, "raman_active": false, "kinetic_energy": "O 89%", "motion": "bends MoO₄ groups"}, {"frequency_cm-1": 350, "symmetry": "B3g", "relative_intensity": null, "raman_active": true, "kinetic_energy": "O 81%", "motion": "bends MoO₄ groups"}, {"frequency_cm-1": 355, "symmetry": "B2g", "relative_intensity": null, "raman_active": true, "kinetic_energy": "O 88%", "motion": "bends MoO₄ groups"}, {"frequency_cm-1": 356, "symmetry": "B1g", "relative_intensity": null, "raman_active": true, "kinetic_energy": "O 86%", "motion": "bends MoO₄ groups"}, {"frequency_cm-1": 357, "symmetry": "Au", "relative_intensity": null, "raman_active": false, "kinetic_energy": "O 84%, Mo 16%", "motion": "bends MoO₄ groups"}, {"frequency_cm-1": 357, "symmetry": "Ag", "relative_intensity": null, "raman_active": true, "kinetic_energy": "O 84%", "motion": "bends MoO₄ groups"}, {"frequency_cm-1": 361, "symmetry": "B3u (∥ a)", "relative_intensity": 3, "raman_active": false, "kinetic_energy": "O 83%", "motion": "bends MoO₄ groups"}, {"frequency_cm-1": 363, "symmetry": "B1u (∥ c)", "relative_intensity": 1, "raman_active": false, "kinetic_energy": "O 89%", "motion": "bends MoO₄ groups"}, {"frequency_cm-1": 363, "symmetry": "B3g", "relative_intensity": null, "raman_active": true, "kinetic_energy": "O 88%", "motion": "bends MoO₄ groups"}, {"frequency_cm-1": 366, "symmetry": "Ag", "relative_intensity": null, "raman_active": true, "kinetic_energy": "O 93%", "motion": "bends MoO₄ groups"}, {"frequency_cm-1": 367, "symmetry": "B2g", "relative_intensity": null, "raman_active": true, "kinetic_energy": "O 76%", "motion": "bends MoO₄ groups"}, {"frequency_cm-1": 378, "symmetry": "B3u (∥ a)", "relative_intensity": 3, "raman_active": false, "kinetic_energy": "O 87%", "motion": "bends MoO₄ groups"}, {"frequency_cm-1": 382, "symmetry": "B1u (∥ c)", "relative_intensity": 6, "raman_active": false, "kinetic_energy": "O 55%, Cr 34%"}, {"frequency_cm-1": 390, "symmetry": "B3g", "relative_intensity": null, "raman_active": true, "kinetic_energy": "O 61%, Cr 31%", "motion": "stretches Cr–O"}, {"frequency_cm-1": 391, "symmetry": "B3u (∥ a)", "relative_intensity": 6, "raman_active": false, "kinetic_energy": "O 55%, Cr 38%"}, {"frequency_cm-1": 393, "symmetry": "Au", "relative_intensity": null, "raman_active": false, "kinetic_energy": "O 58%, Cr 33%", "motion": "stretches Cr–O"}, {"frequency_cm-1": 394, "symmetry": "B1u (∥ c)", "relative_intensity": 12, "raman_active": false, "kinetic_energy": "O 79%", "motion": "bends MoO₄ groups"}, {"frequency_cm-1": 395, "symmetry": "B2u (∥ b)", "relative_intensity": 5, "raman_active": false, "kinetic_energy": "O 64%, Cr 27%", "motion": "bends MoO₄ groups"}, {"frequency_cm-1": 397, "symmetry": "B1g", "relative_intensity": null, "raman_active": true, "kinetic_energy": "O 61%, Cr 30%", "motion": "stretches Cr–O"}, {"frequency_cm-1": 406, "symmetry": "Ag", "relative_intensity": null, "raman_active": true, "kinetic_energy": "O 62%, Cr 35%", "motion": "bends MoO₄ groups"}, {"frequency_cm-1": 413, "symmetry": "Ag", "relative_intensity": null, "raman_active": true, "kinetic_energy": "O 54%, Cr 37%", "motion": "stretches Cr–O"}, {"frequency_cm-1": 414, "symmetry": "B3u (∥ a)", "relative_intensity": 9, "raman_active": false, "kinetic_energy": "O 55%, Cr 40%", "motion": "stretches Cr–O"}, {"frequency_cm-1": 420, "symmetry": "B2g", "relative_intensity": null, "raman_active": true, "kinetic_energy": "O 57%, Cr 36%"}, {"frequency_cm-1": 423, "symmetry": "B1u (∥ c)", "relative_intensity": 1, "raman_active": false, "kinetic_energy": "O 49%, Cr 48%", "motion": "stretches Cr–O"}, {"frequency_cm-1": 433, "symmetry": "B2g", "relative_intensity": null, "raman_active": true, "kinetic_energy": "O 55%, Cr 40%", "motion": "stretches Cr–O"}, {"frequency_cm-1": 770, "symmetry": "B2u (∥ b)", "relative_intensity": 100, "raman_active": false, "kinetic_energy": "O 80%, Mo 20%", "motion": "stretches Mo–O antisymmetrically"}, {"frequency_cm-1": 771, "symmetry": "B3g", "relative_intensity": null, "raman_active": true, "kinetic_energy": "O 80%, Mo 20%", "motion": "stretches Mo–O antisymmetrically"}, {"frequency_cm-1": 774, "symmetry": "Au", "relative_intensity": null, "raman_active": false, "kinetic_energy": "O 79%, Mo 21%", "motion": "stretches Mo–O antisymmetrically"}, {"frequency_cm-1": 774, "symmetry": "B1g", "relative_intensity": null, "raman_active": true, "kinetic_energy": "O 79%, Mo 21%", "motion": "stretches Mo–O antisymmetrically"}, {"frequency_cm-1": 803, "symmetry": "B3g", "relative_intensity": null, "raman_active": true, "kinetic_energy": "O 83%, Mo 17%", "motion": "stretches Mo–O antisymmetrically"}, {"frequency_cm-1": 805, "symmetry": "B1g", "relative_intensity": null, "raman_active": true, "kinetic_energy": "O 83%, Mo 17%", "motion": "stretches Mo–O antisymmetrically"}, {"frequency_cm-1": 806, "symmetry": "B2u (∥ b)", "relative_intensity": 16, "raman_active": false, "kinetic_energy": "O 83%, Mo 17%", "motion": "stretches Mo–O antisymmetrically"}, {"frequency_cm-1": 808, "symmetry": "Au", "relative_intensity": null, "raman_active": false, "kinetic_energy": "O 83%, Mo 17%", "motion": "stretches Mo–O antisymmetrically"}, {"frequency_cm-1": 810, "symmetry": "Ag", "relative_intensity": null, "raman_active": true, "kinetic_energy": "O 82%, Mo 18%", "motion": "stretches Mo–O antisymmetrically"}, {"frequency_cm-1": 812, "symmetry": "B3u (∥ a)", "relative_intensity": 61, "raman_active": false, "kinetic_energy": "O 81%, Mo 19%", "motion": "stretches Mo–O antisymmetrically"}, {"frequency_cm-1": 814, "symmetry": "B1u (∥ c)", "relative_intensity": 38, "raman_active": false, "kinetic_energy": "O 82%, Mo 18%", "motion": "stretches Mo–O antisymmetrically"}, {"frequency_cm-1": 826, "symmetry": "B2g", "relative_intensity": null, "raman_active": true, "kinetic_energy": "O 84%, Mo 16%", "motion": "stretches Mo–O antisymmetrically"}, {"frequency_cm-1": 834, "symmetry": "Ag", "relative_intensity": null, "raman_active": true, "kinetic_energy": "O 84%, Mo 16%", "motion": "stretches Mo–O antisymmetrically"}, {"frequency_cm-1": 853, "symmetry": "B1u (∥ c)", "relative_intensity": 4, "raman_active": false, "kinetic_energy": "O 84%, Mo 16%", "motion": "stretches Mo–O antisymmetrically"}, {"frequency_cm-1": 865, "symmetry": "B3u (∥ a)", "relative_intensity": 14, "raman_active": false, "kinetic_energy": "O 85%", "motion": "stretches Mo–O antisymmetrically"}, {"frequency_cm-1": 867, "symmetry": "B2g", "relative_intensity": null, "raman_active": true, "kinetic_energy": "O 82%, Mo 18%", "motion": "stretches Mo–O antisymmetrically"}, {"frequency_cm-1": 870, "symmetry": "Ag", "relative_intensity": null, "raman_active": true, "kinetic_energy": "O 84%, Mo 16%", "motion": "stretches Mo–O antisymmetrically"}, {"frequency_cm-1": 883, "symmetry": "B2g", "relative_intensity": null, "raman_active": true, "kinetic_energy": "O 87%", "motion": "stretches Mo–O"}, {"frequency_cm-1": 885, "symmetry": "B3u (∥ a)", "relative_intensity": 4, "raman_active": false, "kinetic_energy": "O 83%, Mo 17%", "motion": "stretches Mo–O antisymmetrically"}, {"frequency_cm-1": 899, "symmetry": "B1u (∥ c)", "relative_intensity": 30, "raman_active": false, "kinetic_energy": "O 81%, Mo 19%", "motion": "stretches Mo–O antisymmetrically"}, {"frequency_cm-1": 903, "symmetry": "Ag", "relative_intensity": null, "raman_active": true, "kinetic_energy": "O 82%, Mo 18%", "motion": "stretches Mo–O antisymmetrically"}, {"frequency_cm-1": 938, "symmetry": "B1u (∥ c)", "relative_intensity": 1, "raman_active": false, "kinetic_energy": "O 94%", "motion": "stretches Mo–O"}, {"frequency_cm-1": 945, "symmetry": "B2g", "relative_intensity": null, "raman_active": true, "kinetic_energy": "O 85%", "motion": "stretches Mo–O antisymmetrically"}, {"frequency_cm-1": 947, "symmetry": "B3u (∥ a)", "relative_intensity": 0, "raman_active": false, "kinetic_energy": "O 95%", "motion": "stretches Mo–O"}, {"frequency_cm-1": 959, "symmetry": "B1u (∥ c)", "relative_intensity": 0, "raman_active": false, "kinetic_energy": "O 96%", "motion": "stretches Mo–O"}, {"frequency_cm-1": 962, "symmetry": "Ag", "relative_intensity": null, "raman_active": true, "kinetic_energy": "O 95%", "motion": "stretches Mo–O"}, {"frequency_cm-1": 963, "symmetry": "B3u (∥ a)", "relative_intensity": 0, "raman_active": false, "kinetic_energy": "O 94%", "motion": "stretches Mo–O"}, {"frequency_cm-1": 964, "symmetry": "B2g", "relative_intensity": null, "raman_active": true, "kinetic_energy": "O 94%", "motion": "stretches Mo–O"}, {"frequency_cm-1": 969, "symmetry": "Ag", "relative_intensity": null, "raman_active": true, "kinetic_energy": "O 98%", "motion": "stretches Mo–O symmetrically"}, {"frequency_cm-1": 976, "symmetry": "B2g", "relative_intensity": null, "raman_active": true, "kinetic_energy": "O 95%", "motion": "stretches Mo–O"}, {"frequency_cm-1": 978, "symmetry": "B1u (∥ c)", "relative_intensity": 9, "raman_active": false, "kinetic_energy": "O 90%", "motion": "stretches Mo–O"}, {"frequency_cm-1": 981, "symmetry": "B3u (∥ a)", "relative_intensity": 2, "raman_active": false, "kinetic_energy": "O 89%", "motion": "stretches Mo–O"}]}, "ground_state": {"method": "r²SCAN+U", "program": "dft", "energy_above_hull_meV_per_atom": 0, "magnetic_order": "antiferromagnetic"}, "notes_on_the_results": {"notes": ["The Born charges, as means over directions and each element's atoms, are 1.85 for Tl, 4.43 for Cr, 4.46 for Mo and −1.90 for O. A line's dipole needn't follow from the mean Born charges, since their principal values run from −4.51 to −0.56 for O."]}, "run_times": {"this_property": ["r²SCAN+U finite-difference Γ-point phonons with their ground state (96 atoms, 12 k-points, spin-polarised): 64 min on 16 vCPUs (AMD EPYC).", "r²SCAN+U single point with Berry-phase polarisation, 73 runs (96 atoms, 24 k-points, spin-polarised): 56 s to 9.5 min each on 16 vCPUs, summing to 4.1 h.", "HSE06 single point (96 atoms, 4 k-points, spin-polarised): 3.4 min on 16 vCPUs (AMD EPYC).", "HSE06 DFPT permittivity and Born charges with their ground state (96 atoms, 4 k-points, further k-points of its own for the field's response, spin-polarised): 87 min on 32 vCPUs (Intel Xeon).", "Together these used 131 vCPU-hours."]}}